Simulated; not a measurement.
{"formula": "Cu3VS4", "space_group": "P-43m", "property": "the electronic and static permittivities, Born charges and optical vibrations at Γ", "method": {"name": "the dielectric response, starting from the crystal as relaxed in r²SCAN+D3", "program": "our DFT code", "run_in": "r²SCAN+D3", "as_run": ["Our DFT code calculated the response to a field and the vibrations at Γ by perturbation theory in r²SCAN+D3, for the relaxed crystal."], "by_quantity": ["birefringence: r²SCAN+D3, of the electrons alone, at long wavelengths; in size", "refractive index: r²SCAN+D3, of the electrons alone, at long wavelengths"], "in_general": "Perturbation theory gives the electronic permittivity and, except in most magnets, the Born charges. Where it can't take the ground state's functional, another stands in. Harmonic vibrations give the ions' part. Against measurements, r²SCAN's electronic permittivity was typically 5% off (HSE06's 2%), at worst 31% high or 66% low, and the top frequency 3%. Across 120 crystals, r²SCAN's static permittivity was typically 4% off below 20, and 21% above. Our DFT code gives the electrons' response and force constants. A repeat uses VASP. Our own scripts take slopes where runs give only forces or Berry phases, impose symmetry and sum rules, find the modes, and apply Gonze and Lee's formulas."}, "notes": ["Our DFT code calculated the response to a field and the vibrations at Γ by perturbation theory in r²SCAN+D3, for the relaxed crystal."], "values": {"electronic_permittivity": 7.03, "static_permittivity": 7.4, "refractive_index": 2.651, "birefringence": 0, "lowest_optical_vibration_at_Γ_in_cm⁻¹": 93, "highest_vibration_at_Γ_without_the_longitudinal_shift_in_cm⁻¹": 453, "highest_vibration_at_Γ_with_the_longitudinal_shift_in_cm⁻¹": 461}, "structure": {"cell": {"a": 5.325}, "sites": [["Cu", "3c", 0, 0.5, 0.5], ["V", "1b", 0.5, 0.5, 0.5], ["S", "4e", 0.2609, 0.2609, 0.2609]], "relaxed_in": "r²SCAN+D3", "starting_structure": "a measured one from the Crystallography Open Database"}, "notes_on_the_results": {"notes": ["Electronic permittivity ε∞, with the ions held: 7.03. Well below the gap and above the vibrations, the mean gives a refractive index of 2.651.", "Born charges in e, as means over directions: Cu +0.15 (principal values −0.20, +0.32 and +0.32), V +1.53, S −0.49 (principal values −1.75, +0.14 and +0.14).", "Static permittivity, with the ions free and the cell held: 7.40. Of the 0.37 that the ions add to the mean, 0.25 comes from the vibration at 453 cm⁻¹ (kinetic energy 51% V and 46% S), 0.08 from that at 218 cm⁻¹ (37% Cu, 37% S and 26% V) and 0.03 from that at 301 cm⁻¹ (81% S and 17% Cu). The polar vibrations' mean frequency, weighted by what each adds and taken over inverse squares, is 333 cm⁻¹.", "Optical vibrations at Γ, without the longitudinal shift, in cm⁻¹: 93 (×3), 164* (×3), 218* (×3), 284 (×3), 301* (×3), 321 (×2), 396, 453* (×3). Those marked * are infrared-active. The lowest one's kinetic energy is 84% Cu and 16% S, and the highest one's 51% V and 46% S. With the field that a long polar wave brings, the highest frequency in any direction is 461 cm⁻¹."]}, "run_times": {"this_calculation": ["Our DFT code, r²SCAN+D3 DFPT Γ-point phonons, permittivity and Born charges with their ground state (8 atoms, 5×5×5 k-mesh, 6×6×6 k-mesh for the field's response in a reduced basis, 10×10×10 k-mesh for the sum of the electric susceptibility): 61 s on 16 vCPUs (AMD EPYC)."]}}